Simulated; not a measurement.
{"formula": "Mo2BC", "space_group": "Cmcm", "property": "the elastic constants, and the bulk, shear and Young's moduli", "method": {"name": "small strains, starting from the crystal as relaxed in BEEF-vdW", "program": "VASP 6.6.1", "run_in": "BEEF-vdW", "as_run": ["VASP strained the relaxed crystal, in BEEF-vdW."], "in_general": "The cell is strained slightly along each independent direction, its atoms are relaxed, and the elastic constants are read from the stresses, in the ground state's own method and magnetic order. The moduli are Hill's means for a dense polycrystal at 0 K. They say how a perfect crystal gives at first, and nothing of when it yields or breaks. Our DFT code, VASP or ABINIT gives the forces and stresses, and our own scripts fit the constants to them. Outside our DFT code they also relax the atoms, and they correct VASP's stress for its cutoff."}, "notes": ["VASP strained the relaxed crystal, in BEEF-vdW."], "values": {"bulk_modulus_in_GPa": 313, "shear_modulus_in_GPa": 186, "Young's_modulus_in_GPa": 466}, "structure": {"cell": {"a": 3.108, "b": 17.489, "c": 3.073}, "sites": [["Mo", "4c", 0, 0.0719, 0.25], ["Mo", "4c", 0, 0.3148, 0.25], ["B", "4c", 0, 0.4717, 0.25], ["C", "4c", 0, 0.1914, 0.25]], "relaxed_in": "BEEF-vdW", "starting_structure": "a calculated one from the Materials Project"}, "notes_on_the_results": {"notes": ["Elastic constants in GPa (atoms relaxed under strains of about 2%, x along a and y in the plane of a and b): C₁₁ = 520, C₁₂ = 201, C₁₃ = 211, C₂₂ = 545, C₂₃ = 189, C₃₃ = 552, C₄₄ = 172, C₅₅ = 255, C₆₆ = 177.", "A polycrystal, by Hill's mean: bulk modulus 313 GPa, shear modulus 186 GPa, Young's modulus 466 GPa, Poisson's ratio 0.25."]}, "run_times": {"this_calculation": ["The learned potential PET-OMat, finite-difference Hessian to precondition DFT's relaxation, 6 runs (8 atoms): 7 to 9 s each on 4 vCPUs (AMD EPYC), summing to 48 s.", "VASP, BEEF-vdW relaxation in a fixed cell for the elastic constants, 6 runs (8 atoms, 22×22×22 k-mesh): from 2.5 h (5 steps) to 4.4 h (6 steps) on 16 vCPUs (AMD EPYC), summing to 21 h.", "Together these used 332 vCPU-hours."]}}